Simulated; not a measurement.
{"formula": "Li3CuFe2O6", "space_group": "C2/m", "property": "relaxed structure and formation energy", "method": {"name": "r²SCAN+U (U = 3 eV on Cu and 2.5 eV on Fe)", "program": "dft", "known_error": "On oxides, oxysalts and halides of mono- and divalent Cu in our tests, each left out of the fit of its elements' energies, it missed measured formation enthalpies by 0.02 eV per atom on average. Its competing phases and elements may have used any of our builds. Put on one zero, their energies agreed within 0.13 meV per atom in nine of ten, but about one magnetic run in fifty ended in another state."}, "notes": ["A learned potential took the relaxation's first steps, and DFT finished it. No distortion of lower symmetry was looked for, except any that an order of spins or orbitals brings, so the crystal may be unstable against one.", "The hull is built from a list of measured and predicted phases of these elements, in the same method. Most of those were relaxed by a learned potential and then loosely by DFT, which in a few left the potential's cell as it was.", "The energies of the metals with a U, and of O₂, F₂ and Cl₂, each have a shift that is fitted to measured formation enthalpies.", "A label such as Li1 counts that element's sites, in the structure's order.", "The formation energy is relative to bcc Li, Cu's fitted energy, Fe's fitted energy and O₂'s fitted energy.", "Our list of phases has no other structure of this formula, so none was compared.", "The relaxed crystal is itself among the listed phases, one from the Materials Project.", "Its gap is called direct or indirect in the zone of the magnetic cell, which is twice as large as the crystal's primitive cell and folds its bands.", "In our tests on ten oxides and oxychlorides of divalent Cu, the gap in r²SCAN with a U missed measured ones by 0.4 eV on average, and was from 1.0 too narrow to 0.4 too wide.", "r²SCAN+U can choose the wrong magnetic order, or give one to a crystal that really has none.", "Where Cu is beyond divalent, the gap and the moments can be false: r²SCAN with a U gave both to LaCuO₃, whose films are paramagnetic metals (Wang et al., arXiv:2504.07369, 2025)."], "structure": {"cell": {"a": 12.82, "b": 2.934, "c": 5.878, "beta": 103.61}, "sites": [["Li", "2a", 0, 0, 0], ["Li", "4i", 0.3382, 0, 0.6674], ["Cu", "2c", 0, 0, 0.5], ["Fe", "4i", 0.3341, 0, 0.1712], ["O", "4i", 0.1617, 0, 0.5902], ["O", "4i", 0.1706, 0, 0.0711], ["O", "4i", 0.4963, 0, 0.2639]], "relaxed_in": "r²SCAN+U (U = 3 eV on Cu and 2.5 eV on Fe)", "before_relaxation": {"source": "a calculated one from the Materials Project", "space_group": "C2/m", "cell": {"a": 13.041, "b": 2.979, "c": 5.967, "beta": 103.87}, "sites": [["Li", "2a", 0, 0, 0], ["Li", "4i", 0.3365, 0, 0.6668], ["Cu", "2c", 0, 0, 0.5], ["Fe", "4i", 0.3349, 0, 0.1688], ["O", "4i", 0.1612, 0, 0.594], ["O", "4i", 0.1703, 0, 0.0721], ["O", "4i", 0.4969, 0, 0.263]]}}, "values": {"formation_energy_eV_per_atom": -1.695, "energy_above_hull_meV_per_atom": 24, "band_gap_eV": 0.77, "gap_is_direct": false, "least_direct_gap_eV": 1.0, "density_g_per_cm3": 4.51, "volume_Å3_per_atom": 8.95, "magnetic_order": "antiferromagnetic", "kind_of_order_is_decided_in_this_method": true, "net_moment_μB_per_formula_unit": 0.0, "dimensions_of_bonding": 3, "is_polar": false, "nearest_neighbours_Å": {"Cu–O": 2.01, "Fe–O": 2.02, "Li–O": 2.06}, "neighbours": {"Li1 and Li2": "6 O at 2.06 to 2.20 Å [LiO₆ octahedron, angles 86 to 95°]", "Cu": "6 O at 2.01 Å [CuO₆ octahedron, angles 86 to 94°]", "Fe": "6 O (3 at 2.02 and 3 at 2.04 Å) [FeO₆ octahedron, angles 87 to 93°]", "O1": "1 Cu at 2.01 Å, 2 Fe at 2.02 Å and 3 Li (2 at 2.11 and 1 at 2.20 Å)", "O2": "3 Fe at 2.04 Å and 3 Li (1 at 2.13 and 2 at 2.15 Å)", "O3": "2 Cu at 2.01 Å, 1 Fe at 2.02 Å and 3 Li (1 at 2.06 and 2 at 2.14 Å)"}, "shortest_distances_of_other_pairs_Å": {"Li–Li": 2.89, "Li–Cu": 2.9, "Li–Fe": 2.9, "Cu–Fe": 2.91, "Cu–Cu": 2.93, "Fe–Fe": 2.93}, "lowest_mixture_of_other_formulas": [{"formula": "LiFeO2", "space_group": "I4_1/amd", "share_of_atoms": 0.667, "formation_energy_eV_per_atom": -1.949, "structure_is_from": "the Materials Project"}, {"formula": "LiCuO2", "space_group": "P2_1/c", "share_of_atoms": 0.333, "formation_energy_eV_per_atom": -1.26, "structure_is_from": "OQMD"}], "energy_above_that_mixture_meV_per_atom": 24}, "notes_on_the_results": {"notes": ["Through its 6 O, Li1 shares edges with 6 Li, 2 Cu and 4 Fe, and corners with 4 Cu and 2 Fe. Through its 6 O, Li2 shares edges with 6 Li, 2 Cu and 4 Fe, and corners with 1 Cu and 5 Fe. Through its 6 O, Cu shares edges with 6 Li, 2 Cu and 4 Fe, and corners with 6 Li. Through its 6 O, Fe shares edges with 6 Li, 2 Cu and 4 Fe, and corners with 6 Li.", "Occupations of the d shells' natural orbitals, out of 1 for each spin, with U = 3 eV on Cu and 2.5 eV on Fe: Cu, majority 1.00 × 3, 0.99 × 2 and minority 1.00 × 2, 0.99, 0.58, 0.55; Fe, majority 1.00 × 3, 0.99 × 2 and minority 0.28, 0.27, 0.09 × 3."]}, "run_times": {"relaxation_and_ground_state": ["r²SCAN+U single point, 19 runs: from 7 s (12 atoms, 96 k-points, spin-polarised) to 56 s (24 atoms, 196 k-points, spin-polarised) on 4 vCPUs, summing to 6.9 min.", "r²SCAN+U single point, 8 runs (spin-polarised): from 5 s to 18 s (both of those: 24 atoms, 60 k-points, light settings) on 16 vCPUs, summing to 93 s.", "r²SCAN+U relaxation (12 atoms, 200 k-points, spin-polarised, 5 steps): 9 s on 16 vCPUs (AMD EPYC).", "r²SCAN+U relaxation (24 atoms, 96 k-points, spin-polarised, 5 steps): 53 s on 4 vCPUs (Intel Xeon).", "r²SCAN+U single point with band energies (24 atoms, 196 k-points, bands at 177 k-points, spin-polarised): 4 s on one H100 GPU.", "r²SCAN+U single point with band energies, 2 runs (24 atoms, 196 k-points, spin-polarised): 22 s (bands at 11 k-points) and 71 s (bands at 33 k-points) on 4 vCPUs.", "Together these used 64 vCPU-minutes and 4 s of an H100."]}}